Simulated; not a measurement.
{"formula": "IrPtGa2", "space_group": "P4/mmm", "property": "optical response and colour of a metal", "method": {"name": "r²SCAN", "program": "dft", "known_error": "In our tests on 21 metals, its reflectance near 633 nm missed the measured one by 4 percentage points in the median, but by 19 to 28 in copper, TiN and AuAl₂, and in an earlier test by 38 in VN."}, "notes": ["The spectrum is that of independent particles, without local fields or spin–orbit coupling. The free electrons' damping isn't calculated, but taken as 0.1 eV. The transitions between bands are smeared by 0.1 eV, and their lifetimes, which would smooth peaks and dips, are left out.", "A reflectance is a flat surface's at normal incidence, and the colour is that of its mirror reflection in daylight. They and ε are means over polarisations. The film is free-standing and has that mean ε, and the sunlight is AM1.5G. The sphere is far smaller than the wavelength, and a value for a range is a mean over photon energy.", "The lowest plasmon is taken as the first energy at which ε₁ rises through zero with an ε₂ under 2, or under 5 if that zero is sharp. The strongest peak of energy loss can lie far higher. Over 8 eV ε₁ often grazes zero, so the plasmon can be many eV wide, and another zero could have counted. Its energy hasn't been tested against measurement."], "values": {"unscreened_plasma_energy_of_free_electrons_eV": 6.54, "least_unscreened_plasma_energy_over_polarisations_eV": 5.57, "polarisation_of_plasmon_and_onset": "along c", "lowest_plasmon_eV": 18.74, "interband_onset_eV": null, "reflectance_percent": {"450 nm": 44, "550 nm": 51, "633 nm": 54, "650 nm": 55}, "permittivity_at_633_nm": {"ε1": -2.7, "ε2": 15}, "interband_ε2": {"0.5 eV": 29, "0.75 eV": 23, "1 eV": 18, "1.25 eV": 19, "1.5 eV": 18, "2 eV": 14, "3 eV": 12, "5 eV": 6.2}, "plasmonic_quality_−ε1/ε2_at_633_nm": 0.18, "colour_CIELAB": {"L*": 77, "a*": 1, "b*": 7, "C*": 7}, "sunlight_absorbed_by_an_opaque_piece_percent": 40, "daylight_through_a_10_nm_film_percent": 32, "width_of_hyperbolic_range_eV": 0.0, "absorption_of_a_small_sphere_in_water_um2_per_um3": {"400 to 700 nm": 17, "700 to 1350 nm": 6.0}, "mean_interband_ε2_from_800_to_2500_nm": 21}, "structure": {"cell": {"a": 2.878, "c": 6.941}, "sites": [["Ir", "1a", 0, 0, 0], ["Pt", "1b", 0, 0, 0.5], ["Ga", "2h", 0.5, 0.5, 0.2388]], "relaxed_in": "r²SCAN", "starting_structure": "a calculated one from the Alexandria database"}, "ground_state": {"method": "r²SCAN", "program": "dft", "energy_above_hull_meV_per_atom": 89, "magnetic_order": "none"}, "notes_on_the_results": {"notes": ["The free electrons' plasma energy is 6.54 eV (5.6 across c and 8.1 along c). The plasmon is given for light polarised along c, where the crystal conducts best. That polarisation's ε₁ first rises through zero at 4.65 eV, but with an ε₂ of 6.7 that is too damped to count as a plasmon. The lowest zero that is sharp, or has little loss, is the plasmon at 18.74 eV.", "Up to 8 eV, the mean ε₂ of the transitions between bands has local peaks of 31 at 0.6 eV and 13 at 6.7 eV. For light polarised along c, the ε₂ of the transitions between bands is already over 1 at 0.3 eV, the lowest energy that is looked at, so no onset is given. A clear window, in which it stays under 1 just above the plasmon, is looked for only where the plasmon lies under 5 eV.", "At 633 nm, by axis, ε is 2.4 + 15i across c and −13 + 14i along c. Depending on the polarisation, it reflects 46% across c and 70% along c, a contrast of 24 points.", "Between 0.5 and 5 eV, a small sphere of it in water absorbs with its most prominent peak at 4.60 eV, where its cross-section for each volume is 56 μm² per μm³ and ε is −0.32 + 7.0i for the polarisation that absorbs most. The sphere's plasmon needs ε₁ near −3.5 and a small ε₂.", "From 1.35 eV to 4.03 eV, ε₁ is negative for one polarisation and positive for another, and that is the widest of several such stretches. But to count as hyperbolic it has to be larger in size than ε₂ in both, and no such range is 0.05 eV wide. Within that stretch it comes nearest at 2.28 eV, where ε is 3.7 + 15i across c and −7.1 + 10i along c."]}, "run_times": {"this_property": ["r²SCAN single point with independent-particle optics (4 atoms, 968 k-points, 484-point k-mesh for the optics, 61 bands, k·p interpolation between the k-points): 60 s on 4 vCPUs (Intel Xeon)."]}}